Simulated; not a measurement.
{"series": "surface segregation, as the crystal changes (dopant: O; its sublattice: anion sites; face: (10-10); cover: none)", "what_changes": "the crystal", "about": "These values are gathered from the members' own records, and the series may have further members that aren't given here. A pair of members is compared in the methods that have both. The methods disagree on it if two put it in opposite orders, each by more than any stated margin, and it's otherwise too close to tell if one is within that margin. Signs are counted likewise. A percentage is null where the mean size is within the margin. Agreement between methods doesn't show that they're right.", "quantities": [{"quantity": "the segregation energy from a deep layer to the lowest site in the outermost layer of the atoms that it replaces, with any cover left in place, in eV", "methods_and_checks": ["Plane-wave PAW DFT on slabs in the DFT code, with no zero-point terms. The structures were relaxed with r²SCAN+rVV10, and any other method is a single point on those. This sort of step missed our check against measurements. Against 6 measured segregation enthalpies on Si(001) and Ge(001), r²SCAN+rVV10 was off by 0.29 eV on average (53% of their mean size), and too low in 4. On the same structures the error was 0.30 eV (53%) in HSE06-D3(BJ), 0.26 eV (47%) in rev-vdW-DF2, 0.28 eV (51%) in RPBE. Of 9 differences over 0.3 eV between those cases, r²SCAN+rVV10 had the right sign in 8, and was off by 0.39 eV (72%) on average. The references are all one laboratory's, from growth that may not have reached equilibrium, and no compound was checked. RPBE has no dispersion term, so can put a state that dispersion binds, as it does a large adsorbed molecule, far too high. The methods' agreement is therefore also counted without it. "], "members": [{"member": "GaN", "note": "Its own record lists a doubt. Its deep reference's carrier is trapped far from the dopant, so the value depends on that depth.", "r²SCAN+rVV10": -1.82, "HSE06-D3(BJ)": -1.96, "rev-vdW-DF2": -1.64, "RPBE": -1.62}, {"member": "InN", "note": "On a finer k-mesh, r²SCAN+rVV10 gives -0.67 eV. The program warned of one of its states in HSE06-D3(BJ).", "r²SCAN+rVV10": -0.82, "HSE06-D3(BJ)": -0.88, "rev-vdW-DF2": -0.69, "RPBE": -0.66}], "agreement": {"margin": 0.03, "all methods but RPBE": {"on_each_member's_sign": {"agree": 2, "disagree": 0}, "on_each_pair's_order": {"agree": 1, "disagree": 0}}, "all methods": {"on_each_member's_sign": {"agree": 2, "disagree": 0}, "on_each_pair's_order": {"agree": 1, "disagree": 0}}, "HSE06-D3(BJ) against r²SCAN+rVV10": {"on_each_member's_sign": {"agree": 2, "disagree": 0}, "on_each_pair's_order": {"agree": 1, "disagree": 0}, "mean_difference": -0.1, "mean_absolute_difference_as_percent_of_the_mean_size": 7.6, "mean_absolute_difference_in_changes_between_members_as_percent_of_their_mean_size": 8.0}, "rev-vdW-DF2 against r²SCAN+rVV10": {"on_each_member's_sign": {"agree": 2, "disagree": 0}, "on_each_pair's_order": {"agree": 1, "disagree": 0}, "mean_difference": 0.155, "mean_absolute_difference_as_percent_of_the_mean_size": 11.7, "mean_absolute_difference_in_changes_between_members_as_percent_of_their_mean_size": 5.0}, "RPBE against r²SCAN+rVV10": {"on_each_member's_sign": {"agree": 2, "disagree": 0}, "on_each_pair's_order": {"agree": 1, "disagree": 0}, "mean_difference": 0.18, "mean_absolute_difference_as_percent_of_the_mean_size": 13.6, "mean_absolute_difference_in_changes_between_members_as_percent_of_their_mean_size": 4.0}}}, {"quantity": "the segregation energy from a deep layer to the lowest site in the second outermost layer of the atoms that it replaces, with any cover left in place, in eV", "methods_and_checks": ["Plane-wave PAW DFT on slabs in the DFT code, with no zero-point terms. The structures were relaxed with r²SCAN+rVV10, and any other method is a single point on those. This sort of step missed our check against measurements. Against 6 measured segregation enthalpies on Si(001) and Ge(001), r²SCAN+rVV10 was off by 0.29 eV on average (53% of their mean size), and too low in 4. On the same structures the error was 0.30 eV (53%) in HSE06-D3(BJ), 0.26 eV (47%) in rev-vdW-DF2, 0.28 eV (51%) in RPBE. Of 9 differences over 0.3 eV between those cases, r²SCAN+rVV10 had the right sign in 8, and was off by 0.39 eV (72%) on average. The references are all one laboratory's, from growth that may not have reached equilibrium, and no compound was checked. RPBE has no dispersion term, so can put a state that dispersion binds, as it does a large adsorbed molecule, far too high. The methods' agreement is therefore also counted without it. "], "members": [{"member": "GaN", "note": "Its own record lists a doubt. Its deep reference's carrier is trapped far from the dopant, so the value depends on that depth.", "r²SCAN+rVV10": -0.5, "HSE06-D3(BJ)": -0.57, "rev-vdW-DF2": -0.44, "RPBE": -0.42}, {"member": "InN", "note": "On a finer k-mesh, r²SCAN+rVV10 gives 0.16 eV. The program warned of one of its states in HSE06-D3(BJ).", "r²SCAN+rVV10": 0.13, "HSE06-D3(BJ)": 0.15, "rev-vdW-DF2": 0.11, "RPBE": 0.14}], "agreement": {"margin": 0.03, "all methods but RPBE": {"on_each_member's_sign": {"agree": 2, "disagree": 0}, "on_each_pair's_order": {"agree": 1, "disagree": 0}}, "all methods": {"on_each_member's_sign": {"agree": 2, "disagree": 0}, "on_each_pair's_order": {"agree": 1, "disagree": 0}}, "HSE06-D3(BJ) against r²SCAN+rVV10": {"on_each_member's_sign": {"agree": 2, "disagree": 0}, "on_each_pair's_order": {"agree": 1, "disagree": 0}, "mean_difference": -0.025, "mean_absolute_difference_as_percent_of_the_mean_size": 14.3, "mean_absolute_difference_in_changes_between_members_as_percent_of_their_mean_size": 14.3}, "rev-vdW-DF2 against r²SCAN+rVV10": {"on_each_member's_sign": {"agree": 2, "disagree": 0}, "on_each_pair's_order": {"agree": 1, "disagree": 0}, "mean_difference": 0.02, "mean_absolute_difference_as_percent_of_the_mean_size": 12.7, "mean_absolute_difference_in_changes_between_members_as_percent_of_their_mean_size": 12.7}, "RPBE against r²SCAN+rVV10": {"on_each_member's_sign": {"agree": 2, "disagree": 0}, "on_each_pair's_order": {"agree": 1, "disagree": 0}, "mean_difference": 0.045, "mean_absolute_difference_as_percent_of_the_mean_size": 14.3, "mean_absolute_difference_in_changes_between_members_as_percent_of_their_mean_size": 11.1}}}]}